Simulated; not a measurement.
{"film": "W", "face": "W(110)", "precursor": "WCl5", "co_reactants": ["CH3CH2I", "H2"], "about": "A calculated cycle of thermal atomic layer deposition (ALD), in growth on one face of the film itself, so it says nothing of nucleation on another material. Its values are calculated, and use a measurement only where they say so. The precursor and the process may never have been tried, and volatility wasn't calculated. * marks an adsorbed species, (g) a gas and (s) a solid. Formulas show which atoms are joined, and no multiple bonds.", "caveat": "In rev-vdW-DF2's tests of this slab with Cl, CO and an adatom, a finer k-mesh than the energies' moved an energy of adsorption by up to 0.04 eV (2.1%), a wider cell (where the site was the same) by 0.010 eV (0.5%), and more held layers by 0.02 eV (0.8%), where the percentages are of those energies' mean size.", "series": ["Thermal ALD on W(110) with CH3CH2I and then H2, in which the metal's precursor changes", "Thermal ALD on W(110) from WCl5, in which the co-reactant changes", "Thermal ALD from WCl5 and CH3CH2I and then H2, in which the film or its face changes"], "conditions": "WCl5 at 10 Pa for 2 s, then CH3CH2I at 100 Pa for 10 s, then H2 at 100 Pa for 10 s, each followed by 5 s in vacuum.", "method": {"slab": "The slab was cut from the crystal at rev-vdW-DF2's lattice (a = 3.172 Å), and is 6.7 Å thick, with its lowest 50% of atoms held.", "dft": "Plane-wave PAW DFT in our DFT code. Each adsorbed fragment and each step was calculated alone on a slab about 11 to 14 Å wide. Learned potentials proposed poses and paths, and rev-vdW-DF2 gave the structures and the adsorbates' harmonic vibrations. r²SCAN+rVV10, optB88-vdW and RPBE are single points on those. optB88-vdW is close kin to rev-vdW-DF2, so their agreement shows little. RPBE has no dispersion, and can leave a molecule unbound on those structures, which acts as a false barrier to its landing, so its kinetics means little for bulky precursors.", "network": "The steps were listed by rule: the loss of each ligand, the scissions of small fragments, chosen transfers of H and of ligands, and the ways to volatile products. A step outside that list may be faster. A metal complex or silane that any of our cycles doses is taken only in the pose in which it lands, even where a step makes it on the face. Some have a form that is lower by 0.2 to about 2 eV, so such a step can be far too slow. A larger ligand breaks down only by the one or two routes that a rough search with the learned potential PET-MAD found easiest, and takes H in one order. That choice matters: for one Ru precursor, adding other cycles' carbon fragments cut the growth 7 to 600 times, and the precursor's own deposition thousands of times.", "rates": "Harmonic transition-state theory, on the adsorbates' own modes less a saddle's lowest, with those under 50 cm⁻¹ raised to that, and ideal gases with their full entropy. There's no tunnelling, and equivalent paths count once. Diffusion and a molecule's landing in its adsorbed state are assumed to have no barrier. An atom joins or leaves a solid, with no barrier, as a bare adatom. On a flat face a lone one usually lies well above the solid, so the last ligand may leave more easily at a real step or island. A metal atom can also do so with one of the face's O, as at a kink, and in a further run with one halogen. Either can give etching, which may or may not be real. Where DFT's layers of a compound film's own elements, or of Al or Zn, gather into islands, atoms also pass straight between those and the solids, which can speed etching as well as growth, though a step's values are a lone adatom's. Other atoms first have to leave theirs.", "simulation": "Our own mean-field rate equations, with 15 sites a nm² and nothing fitted to measurements, ran from the clean face for up to 100 cycles. Residues can go on building up for thousands, so even a growth that isn't marked as still changing may later fall, or stop. By-products never return, one with a metal, Si or B but no C or H leaves no faster than its vapour pressure in that functional allows (where it isn't also a reactant, and the calculated solids and 100 Pa of O2 can make it up; RPBE's is often many powers of ten above the others', and can give false etching), and the face keeps its structure. In a cycle, residues stay on top and block the face, and a solid that their chemical potentials favour is only noted. The precursor was also run by itself, on the steps that all its cycles on this face share, and once more with its metal's carbides, nitrides, oxides and phosphides free to grow and one atomic layer of the film within reach. Any carbon of its own can also become graphite, with no barrier, in a third such run, and in no other. In those three its own O, and its N except on a nitride, are crowded as its other fragments are. No other solid has a surface of its own, so the model can miss the growth of an oxide that ends a real window. The cycles ended sooner only where they repeated exactly, or were very slow to integrate. Any others are marked as still changing if their deposit varied by over 5% plus 0.005 atoms a nm² in the last 30, unless they swing. A swing's mean can depend on the time steps. Bare foreign adatoms that are under 1e-20 a site name no solid, unless the face also holds islands of them, or bare carbon chains. A gas whose solids weren't calculated is assumed to have another halide's vapour pressure: WI3 takes WCl3's and WI4 takes WCl4's. In rev-vdW-DF2 at 300 °C, 37 pairs of one metal's like chlorides, bromides and iodides, of which at least one was under 100 Pa, differed by a mean 0.8 powers of ten (6% of the free energy of vaporisation), and Mo's and Rh's fluorides by up to 4.", "crowding": "A fragment's binding weakens as in DFT's layers of it, or of one with the same two or more atoms other than H, and steeply beyond the densest, which a small cell can make too sharp for a large ligand. Any other, and NH3, is raised by the layer's spreading pressure times its van der Waals footprint, and if it's volatile by at most its binding. Any attraction in DFT's layers is left out, unless single atoms gather into islands. A gas with a calculated vapour pressure counts as volatile above 1e-4 Pa, a sharp switch that can itself start or stop the growth. Only this cycle's own layers lend their curves, so another cycle on this face may crowd the same fragment differently. A molecule that may lie on top of the layer takes almost no room, so one that evaporates slowly can pile up past a layer. A metal complex's saddle is raised as its reactants are, and any other by the mean of its two sides. There are no hydrogen bonds between unlike species, so NH3 and H2O are hindered too much. In 5678 of our rev-vdW-DF2 calculations of a fragment or a saddle in a layer of another, made after this rule was chosen, the mean rise was 0.52 eV, and 0.80 eV by this rule, whose mean error was 0.50 eV (77% of the rises' mean size). 40% of those layers were of O, CO, Cl or F, and 75% on pure metals. A full layer can jam, since a step's products need their whole size in it, which can give a false lack of growth. Growth can be very sensitive to those sizes: making one residue 7% smaller cut one cycle's a hundredfold, and giving fragments that differ only in H their own sizes, in place of one, moved some onsets by over 200 K, in several functionals alike. The model also assumes that H crowds only H, that bare metal atoms crowd only each other, that a co-reactant's own O, N, halogen, Si, B, Al or Zn species crowd only each other (but for O beside a halide or oxide precursor), and that all the rest crowd each other. In DFT's layers those groups do crowd each other. The assumption stands in for a real layer's defects and for reactions on top of it, so the groups' amounts can add up to more than a real face holds. One further run has a single group. Where a layer was calculated in two cells, and its lone fragment binds more strongly in the wider one than in the narrower, that gain is left out, as is any smaller repulsion."}, "checks_against_measurements": ["This model missed our pass mark against published processes (70% of each outcome right, and temperatures within 50 K, better than guessing their median and 75% in order). So did an earlier version, whose cases guided its changes. It ran at its own doses, on flat faces, and is fitted to no case, but wasn't built blind to any. Growth counted, self-limited or not, at any temperature that the paper tried, unless one foreign solid stayed favoured. The figures are rev-vdW-DF2's. Its new cases are too few for a pass. Of 6 processes that grew the metal, it grew it in 3, but all of those are just old cases with one more dose. In 6 that grew an oxide or a nitride, it grew no metal, but nothing else either. For 7 precursors, its temperatures of decomposition were a mean 219 K from the published ones (42% of the absolute temperature; +162 K with its sign), or 120 K (23%; +40 K) if their carbon can become graphite, against 85 K for guessing their median. Many of the published ones are only upper bounds, and one is disputed. On the old cases, which are no test of the changes, it grew the metal in 19 of the 24 that did (RPBE in 4, and rev-vdW-DF2 in 2 if every adsorbate crowds every other), and wrongly in 3 of the 11 that didn't. It was off by 78 K (16%; +58 K) in 18 lowest reported temperatures of growth, against 47 K for guessing, and by 267 K (50%; +255 K) in 8 of decomposition, or 126 K (24%; +37 K) with graphite, against 86 K. Temperatures outside 50 to 650 °C count as those ends, and without graphite 9 of the 15 precursors didn't decompose below 650 °C. Most of the processes that grew the metal burn the ligands of Ru, Rh or Ir, and none confirms the model's growth from a chloride, or of a silicide or an aluminide.", "The model also missed our pass mark on published processes for Co, Cu, Ni, Pt, W and four nitrides, with no silicide or aluminide among them. They were listed beforehand, but the model was then changed after runs on closely related cycles, and a few weren't calculated. In rev-vdW-DF2 it grew the metal in 13 of 15 that did (7 if every adsorbate crowds every other, and 4 in RPBE), though two of those were only a Cu precursor's own decomposition. The count stayed at 13 until more of nitrogen's steps were added, which made it 14, but that came after these results had been seen, so the gain is no test. It grew the metal in just 2 of 12 more that had been set aside as poorer tests. It grew a conducting nitride in 2 of 10 that did, and only from 450 °C. Of 28 that gave an oxide, another nitride or nothing, it wrongly grew the conductor in 11 (4 with that crowding), and nothing in 14. With O₂ or O₃ as the only co-reactant, all 12 processes of Co, Cu, Ni and W really gave oxides, but it gave the metal in 7. It was off by a mean 122 K (23% of the absolute temperature; +89 K with its sign) in 11 lowest reported temperatures of growth, most of all on the nitrides, against 79 K for guessing their median. In 11 temperatures of decomposition, many only bounds and none on Cu or Ni, it was off by 264 K (51%; +264 K), or 135 K (26%; +84 K) with graphite, against 66 K. Those figures count as 650 °C the 2 that didn't grow below that, and the 7 that didn't decompose (1 with graphite).", "Against the tabulated enthalpies of 26 whole reactions of 12 precursors (halides, carbonyls and RuO₄), for each molecule of precursor, the mean absolute error was 1.57 eV (47% of the mean size) in rev-vdW-DF2, 1.59 (47%) in r²SCAN+rVV10, 1.94 (57%) in optB88-vdW and 1.76 (52%) in RPBE. Every one was too far uphill in every method, so the methods' spread doesn't show this error. VASP repeated three of them in all but RPBE, and was a further 0.05 to 0.36 eV uphill (2% to 13% of the error). In rev-vdW-DF2, 93 differences between them of over 0.3 eV (5.1 on average) were 15% off, and 95% had the right sign. So rev-vdW-DF2 missed our pass mark (0.5 eV and 15%). For 3 that burn two precursors' ligands, the mean absolute error was 5.53 eV (8.9% of the mean size) in rev-vdW-DF2, 4.46 (7.1%) in r²SCAN+rVV10, 5.67 (9.1%) in optB88-vdW and 4.88 (7.8%) in RPBE. So rev-vdW-DF2 missed our pass mark (the same).", "Against 15 barriers of small molecules on Ru, Rh, Ir and NiAl, derived from measurements (three are those of functionals that match molecular beams, one of them RPBE), the mean absolute error was 0.41 eV (46% of the mean size) in rev-vdW-DF2, 0.50 (55%) in r²SCAN+rVV10, 0.35 (39%) in optB88-vdW and 0.16 (18%) in RPBE. On average rev-vdW-DF2 put the 7 from the gas 0.56 eV (77%) too low, the 5 splittings on the surface 0.29 eV (31%) too low and the 3 recombinations 0.28 eV (22%) too high. In rev-vdW-DF2, 29 differences between them of over 0.2 eV (0.87 on average) were 58% off, and 86% had the right sign. So rev-vdW-DF2 missed our pass mark (0.2 eV and 25%, with differences under 50% off and 85% right in sign). RPBE met it. Trends between faces are barely tested. No measured case had a halogen, a precursor or a large ligand, or was on Mo or a silicide.", "Against 9 binding energies of H, O and small molecules on Ru, Rh and Ir, derived from measurements, the mean absolute error was 0.33 eV (29% of the mean size) in rev-vdW-DF2, 0.49 (43%) in r²SCAN+rVV10, 0.33 (29%) in optB88-vdW and 0.29 (25%) in RPBE. In rev-vdW-DF2, all of them were too strong. RPBE's error is mostly that of NH₃ and two alkanes, which it binds too weakly or not at all. In rev-vdW-DF2, 7 differences between them of over 0.2 eV (0.61 on average) were 25% off, and 100% had the right sign. So rev-vdW-DF2 missed our pass mark (0.2 eV and 25%, with differences under 50% off and 85% right in sign). Trends between faces are barely tested. No measured case had a halogen, a precursor or a large ligand, or was on Mo or a compound."], "this_network": {"fragments": 40, "steps": {"with a saddle": 40, "with no saddle on their lowest proposed path": 1, "with an estimated top": 7, "dropped, since a fragment of theirs falls apart by itself": 3, "left out for want of a value": 1}, "layers": 8, "left_out": ["H2* + Cl* → HCl* + H*"]}, "how_steps_are_given": "Each functional's list is the reaction energy and the barrier (electronic, in eV), and log10 of the rate constant per second at 200, 300 and 400 °C. All are for the bare face, and count from reactants that lie apart, so crowding changes them. A rate is the constant times each reactant's coverage, and a landing's is for one site at its dose's pressure. The bonds and the prefactor are rev-vdW-DF2's, and the prefactor goes with the electronic barrier at 300 °C. The lists of fastest steps rank only scissions, chosen transfers and desorption, and not additions or most other reverse steps, which may be faster.", "cycle": {"simulation": "rev-vdW-DF2's at 400 °C", "outcome": "self-limited growth, with solid WC favoured", "its last cycle's balance for each W atom, to two figures, without traces but with side reactions, which an endless supply of gas can make huge": "4.2 WCl5(g) + 2.9 H2(g) → W(s) + 3.1 WCl4(g) + 1.2 Cl2(g) + 5.8 HCl(g)", "doubt": "For its gases to leave at 400 °C, the model's crowding has to weaken their binding: WCl4's by at least 2.8 eV and Cl2's by at least 3.4 eV. On a real face they may stay, or react in another way.", "route": "One closed route along that cycle's net flows, for one unit of W. Others run beside it, so its net reaction needn't be the balance. On balance this route takes up no CH3CH2I.", "net": {"reaction": "WCl5(g) + 5/2 H2(g) → W(s) + 5 HCl(g)", "electronic energy, and free energy at 200, 300 and 400 °C with each gas at 1 bar, in eV": {"rev-vdW-DF2": [0.7, -0.3, -0.51, -0.72], "r²SCAN+rVV10": [0.76, -0.25, -0.45, -0.66], "optB88-vdW": [1.07, 0.07, -0.14, -0.35], "RPBE": [0.53, -0.47, -0.68, -0.89]}, "agreement": "The functionals agree on the sign at 300 °C, where they differ by up to 0.54 eV, or 121% of its mean size.", "by_other_methods": {"about": "Enthalpy at 298 K, partly from measurement. The gases and the solid's free atoms are in each method, in Gaussians, with rev-vdW-DF2's vibrations. The atoms condense by their elements' measured enthalpies of sublimation (CRC Handbook, 2000), and a compound forms from its elements in rev-vdW-DF2. It has no spin–orbit coupling, whose lowering of a heavy atom would put deposition further downhill. No rate or simulation uses it. Against the tabulated enthalpies of 12 reductions of gaseous halides and oxides by H₂, the mean absolute error was 0.46 eV (20% of the mean size) in ωB97M-V, 0.55 (23%) in ωB97M(2) and 0.35 (15%) in CCSD(T). So ωB97M-V missed our pass mark (0.5 eV and 15%). On the 26 reactions by which the slabs' methods were checked, the mean absolute error was 0.72 eV (21% of the mean size) in ωB97M-V, 0.85 (25%) in ωB97M(2) and 0.32 (9.4%) in CCSD(T). On the 3 that burn ligands, the mean absolute error was 1.68 eV (2.7% of the mean size) in ωB97M-V, 1.68 (2.7%) in ωB97M(2) and 0.32 (2.1%) in CCSD(T) (on the 1 that gave a value). No scored case had Rh or Ir.", "enthalpy_at_25_°C_eV": {"CCSD(T)": -0.13, "ωB97M-V": -0.28, "ωB97M(2)": 0.24}}}, "doses": [{"dose": "WCl5", "sum": "WCl5(g) → W(s) + 5 Cl*", "steps": [{"step": "WCl5(g) → WCl5*", "rev-vdW-DF2": [-5.7, 0.0, 3.6, 3.6, 3.6], "r²SCAN+rVV10": [-6.14, 0.0, 3.6, 3.6, 3.6], "optB88-vdW": [-5.54, 0.0, 3.6, 3.6, 3.6], "RPBE": [-3.6, 0.0, 3.6, 3.6, 3.6]}, {"step": "WCl5* → WCl4* + Cl*, with no saddle by assumption", "note": "Many starts of WCl5* fell apart as they relaxed on the learned potential PET-MAD, so the simulation lets it split and rejoin with no saddle, beside any path that has one. DFT didn't test that.", "reaction_energy_eV": {"rev-vdW-DF2": -0.87, "r²SCAN+rVV10": -0.96, "optB88-vdW": -0.84, "RPBE": -0.74}}, {"step": "WCl4* → WCl3* + Cl*", "note": "In DFT further bonds parted beyond its top.", "rev-vdW-DF2": [-0.52, 0.02, 12.6, 12.6, 12.6], "r²SCAN+rVV10": [-0.58, 0.0, 12.8, 12.8, 12.8], "optB88-vdW": [-0.53, 0.03, 12.5, 12.5, 12.6], "RPBE": [-0.84, 0.07, 12.1, 12.2, 12.3], "bonds_at_the_saddle": "W–Cl 2.79 Å", "log10_prefactor": 12.8}, {"step": "WCl3* → WCl2* + Cl*", "rev-vdW-DF2": [-0.89, 0.41, 8.5, 9.3, 9.8], "r²SCAN+rVV10": [-1.0, 0.43, 8.3, 9.1, 9.6], "optB88-vdW": [-0.84, 0.41, 8.5, 9.3, 9.8], "RPBE": [-0.68, 0.56, 6.9, 7.9, 8.6], "bonds_at_the_saddle": "W–Cl 2.46 Å", "log10_prefactor": 12.8}, {"step": "WCl2* → WCl* + Cl*", "rev-vdW-DF2": [0.08, 0.74, 5.3, 6.7, 7.7], "r²SCAN+rVV10": [-0.05, 0.8, 4.7, 6.2, 7.3], "optB88-vdW": [0.09, 0.75, 5.3, 6.7, 7.7], "RPBE": [-0.1, 0.79, 4.8, 6.3, 7.3], "bonds_at_the_saddle": "W–Cl 3.09 Å", "log10_prefactor": 13.2}, {"step": "WCl* → W* + Cl*", "rev-vdW-DF2": [-0.03, 0.47, 7.5, 8.4, 9.0], "r²SCAN+rVV10": [-0.03, 0.55, 6.6, 7.6, 8.3], "optB88-vdW": [0.03, 0.49, 7.3, 8.2, 8.8], "RPBE": [0.32, 0.77, 4.3, 5.7, 6.7], "bonds_at_the_saddle": "W–Cl 2.92 Å", "log10_prefactor": 12.5}, {"step": "W* → W(s)", "reaction_energy_eV": {"rev-vdW-DF2": -1.3, "r²SCAN+rVV10": -1.36, "optB88-vdW": -1.22, "RPBE": -1.2}}]}, {"dose": "H2", "sum": "5/2 H2(g) + 5 Cl* → 5 HCl(g)", "steps": [{"step": "H2(g) → H2*", "times": "5/2", "rev-vdW-DF2": [-0.43, 0.0, 5.8, 5.7, 5.7], "r²SCAN+rVV10": [-0.58, 0.0, 5.8, 5.7, 5.7], "optB88-vdW": [-0.37, 0.0, 5.8, 5.7, 5.7], "RPBE": [-0.25, 0.0, 5.8, 5.7, 5.7]}, {"step": "H2* → 2 H*", "times": "5/2", "rev-vdW-DF2": [-1.03, 0.04, 13.0, 13.1, 13.0], "r²SCAN+rVV10": [-1.21, 0.02, 13.0, 13.1, 13.1], "optB88-vdW": [-1.0, 0.06, 12.9, 12.9, 12.9], "RPBE": [-1.01, 0.05, 13.0, 13.0, 13.0], "bonds_at_the_saddle": "H–H 1.05 Å", "log10_prefactor": 13.4}, {"step": "Cl* + H* → HCl*", "times": "5", "rev-vdW-DF2": [2.37, 2.38, -10.8, -6.2, -2.9], "r²SCAN+rVV10": [2.64, 2.66, -13.6, -8.5, -4.9], "optB88-vdW": [2.33, -10.2, -5.7, -2.5], "RPBE": [2.18, 2.19, -8.7, -4.5, -1.5], "bonds_at_the_saddle": "Cl–H 1.32 Å", "log10_prefactor": 14.8}, {"step": "HCl* → HCl(g)", "times": "5", "rev-vdW-DF2": [0.34, 0.34, 10.9, 11.4, 11.7], "r²SCAN+rVV10": [0.43, 0.43, 10.0, 10.6, 11.1], "optB88-vdW": [0.35, 0.35, 10.8, 11.3, 11.6], "RPBE": [-0.07, 0.0, 13.0, 13.1, 13.1], "log10_prefactor": 14.4}]}]}, "competing_reactions": {"fastest_steps_of_each_reactant_and_ligand": {"WCl5*": [{"step": "WCl5* → WCl4* + Cl*, with no saddle by assumption", "values": "as above"}, {"step": "WCl5* → WCl4* + Cl*", "rev-vdW-DF2": [-0.87, 0.1, 11.7, 11.9, 12.0], "r²SCAN+rVV10": [-0.96, 0.07, 12.1, 12.2, 12.3], "optB88-vdW": [-0.84, 0.11, 11.6, 11.8, 12.0], "RPBE": [-0.74, 0.13, 11.4, 11.6, 11.8], "bonds_at_the_saddle": "W–Cl 2.78 Å", "log10_prefactor": 12.8}, {"step": "WCl5* + H* → WCl4* + HCl*", "note": "Its top isn't a converged saddle, but is held where a learned potential's was.", "rev-vdW-DF2": [1.51, -5.0], "r²SCAN+rVV10": [1.68, 2.44, -10.7, -6.0, -2.8], "optB88-vdW": [1.48, 2.29, -9.0, -4.7, -1.6], "RPBE": [1.44, 2.26, -8.7, -4.4, -1.4], "log10_prefactor": 15.4}, {"step": "WCl5* → WCl5(g)", "rev-vdW-DF2": [5.7, 5.7, -41.7, -31.3, -24.0], "r²SCAN+rVV10": [6.14, 6.14, -46.4, -35.2, -27.3], "optB88-vdW": [5.54, 5.54, -40.0, -29.9, -22.8], "RPBE": [3.6, 3.6, -19.3, -12.8, -8.3], "log10_prefactor": 18.8}], "CH3CH2I*": [{"step": "CH3CH2I* → CH2CH2I* + H*", "note": "In DFT further bonds parted beyond its top.", "rev-vdW-DF2": [-0.56, 0.09, 12.1, 12.1, 12.1], "r²SCAN+rVV10": [-0.78, 0.05, 12.5, 12.4, 12.4], "optB88-vdW": [-0.41, 0.13, 11.7, 11.7, 11.8], "RPBE": [-0.17, 0.27, 10.1, 10.5, 10.7], "bonds_at_the_saddle": "C–H 1.21 Å", "log10_prefactor": 12.9}, {"step": "CH3CH2I* → C2H2* + 3 H* + I*", "note": "Its top isn't a converged saddle, but is held where a learned potential's was. In DFT further bonds parted beyond its top. No minimum was found for CH3CHI*, whose pieces stand for it.", "rev-vdW-DF2": [-4.6, 0.11, 10.9, 11.0, 11.2], "r²SCAN+rVV10": [-5.37, 0.11, 10.9, 11.0, 11.2], "optB88-vdW": [-4.3, 0.12, 10.7, 10.9, 11.0], "RPBE": [-4.12, 0.18, 10.1, 10.4, 10.6], "log10_prefactor": 12.0}, {"step": "CH3CH2I* → CH3CH2I(g)", "rev-vdW-DF2": [1.35, 1.35, 2.3, 4.6, 6.3], "r²SCAN+rVV10": [1.56, 1.56, 0.1, 2.8, 4.7], "optB88-vdW": [1.32, 1.32, 2.6, 4.9, 6.5], "RPBE": [0.52, 0.52, 11.2, 12.0, 12.5], "log10_prefactor": 16.5}], "H2*": [{"step": "H2* → 2 H*", "values": "as above"}, {"step": "H2* → H2(g)", "rev-vdW-DF2": [0.43, 0.43, 10.3, 11.0, 11.5], "r²SCAN+rVV10": [0.58, 0.58, 8.8, 9.7, 10.4], "optB88-vdW": [0.37, 0.37, 11.0, 11.5, 11.9], "RPBE": [0.25, 0.25, 12.2, 12.6, 12.8], "log10_prefactor": 14.8}]}, "the_precursor_alone": {"about": "One dose and purge of the precursor on the clean face at 400 °C, in rev-vdW-DF2's simulation.", "gases_given_off_less_taken_up_per_nm2": {"WCl5(g)": -5.9, "WCl4(g)": 4.0, "Cl2(g)": 1.4}, "left_on_each_nm2": {"Cl*": 10}, "doubt": "For its gases to leave at 400 °C, the model's crowding has to weaken their binding: WCl4's by at least 2.8 eV and Cl2's by at least 3.4 eV. On a real face they may stay, or react in another way.", "one_of_its_routes": "WCl5(g) → WCl4(g) + Cl*", "steps": [{"step": "WCl5(g) → WCl5*", "values": "as above"}, {"step": "WCl5* → WCl4* + Cl*, with no saddle by assumption", "values": "as above"}, {"step": "WCl4* → WCl4(g)", "rev-vdW-DF2": [5.45, 5.45, -38.6, -28.6, -21.7], "r²SCAN+rVV10": [5.6, 5.6, -40.1, -29.9, -22.8], "optB88-vdW": [5.3, 5.3, -36.9, -27.3, -20.5], "RPBE": [3.36, 3.36, -16.3, -10.2, -6.0], "log10_prefactor": 19.3}]}, "by_thermodynamics": {"about": "Each reactant's most favourable overall reaction by itself or with the film, whatever its rate, among the calculated solids and this network's gases, by rev-vdW-DF2's free energy at 300 °C.", "WCl5": "none", "CH3CH2I": {"reaction": "5/2 W(s) + CH3CH2I(g) → 1/2 WI2(s) + 2 WC(s) + 5/2 H2(g)", "electronic energy, and free energy at 200, 300 and 400 °C with each gas at 1 bar, in eV": {"rev-vdW-DF2": [-0.76, -1.79, -1.91, -2.02], "r²SCAN+rVV10": [-0.57, -1.6, -1.71, -1.83], "optB88-vdW": [-0.78, -1.81, -1.93, -2.04], "RPBE": [0.36, -0.67, -0.79, -0.9]}, "agreement": "The functionals agree on the sign at 300 °C, where they differ by up to 1.14 eV, or 72% of its mean size."}, "H2": "none"}, "decomposition_in_the_gas": {"method": "Single points in Gaussian bases in our DFT code, on PBE0-D3(BJ) structures, for the single steps that a search with the learned potential OrbMol-v2 found likeliest. Saddles have transition-state theory's rates, and bonds that break without one a ceiling, from rejoining at every collision. The rates are for 10 Pa of the vapour in 100 Pa of N2, and are forward ones alone, so less is lost where the products rejoin. Surfaces, chains and routes of several steps aren't counted, and can be far faster. Against 5 measured rates of silanes' and aluminium alkyls' eliminations at high pressure, the rates were off by a mean factor of 18.1 in ωB97M-V, 19.8 in PBE0-D3(BJ) and 86.0 in r²SCAN-D4. As free-energy barriers, in ωB97M-V, 8 differences between them of over 0.2 eV (0.68 on average) were 29% off, and 100% had the right sign. So ωB97M-V missed our pass mark (tenfold, with differences under 50% off and 85% right in sign). No transition metal's rate was checked, nor the slowing at low pressure. These rates aren't in the simulation.", "WCl5": {"fastest_at_400_°C": "WCl5 → WCl4 + Cl", "log10 of a ceiling on the calculated channels' forward rate per second at 200, 300 and 400 °C": {"ωB97M-V": [-11.3, -6.5, -3.4], "PBE0-D3(BJ)": [-12.7, -7.7, -4.2], "r²SCAN-D4": [-14.1, -8.8, -5.2], "ωB97M(2)": [-12.9, -7.8, -4.4], "CCSD(T)": [-11.7, -6.9, -3.6]}}, "CH3CH2I": {"fastest_at_400_°C": "CH3CH2I → C2H5 + I", "log10 of a ceiling on the calculated channels' forward rate per second at 200, 300 and 400 °C": {"ωB97M-V": [-9.1, -5.1, -2.4], "PBE0-D3(BJ)": [-5.3, -2.5], "r²SCAN-D4": [-8.0, -4.2, -1.5], "ωB97M(2)": [-10.2, -6.0, -3.1], "CCSD(T)": [-10.0, -5.8, -3.0]}}, "H2": {"fastest_at_400_°C": "H2 → 2 H", "log10 of a ceiling on the calculated channels' forward rate per second at 200, 300 and 400 °C": {"ωB97M-V": [-39.8, -31.6, -25.8], "PBE0-D3(BJ)": [-38.0, -30.1, -24.5], "r²SCAN-D4": [-39.4, -31.3, -25.6], "ωB97M(2)": [-39.8, -31.6, -25.8], "CCSD(T)": [-40.2, -31.9, -26.1]}}}}, "simulated_growth": {"about": "Simulated every 25 °C. Growth is the metal's atoms a nm² in the last cycle, and counts from 0.15. It's unlimited, as in chemical vapour deposition, if it's over 30 or if a dose of the precursor by itself still deposits over a quarter as much after 200 to 1,900 s of it, on the shared steps, which lack any traps or routes that this cycle's add. That deposit may then still be changing, by tenfold or more. What one reactant deposits otherwise is named at about that share, and etching is a net loss of the metal. Such rates assume an endless supply of gas. Self-limited growth needn't be saturated, since the cycle may clear the residues that stop a reactant by itself. A window is where growth is self-limited, the metal's share of the deposit is within 9 at.% of the film's, the precursor doesn't go on depositing with its residues, and no foreign solid is named. One is named only if it's favoured at the end of every dose (in unlimited growth, of the precursor's), among the elements and the incomplete set of compounds, nearly all binary, that were calculated. The face also has to hold over one atom a nm² of each of its foreign elements, even if only in whole ligands, so a solid may be favoured within a window too. Of several, the one that gains most for each of its atoms is named, though another may be more stable. All four functionals put every checked deposition from a halide, a carbonyl or RuO4 too far uphill, by about half of its enthalpy's mean size, so a lack of growth, or etching, may be false even where they agree.", "doubt": "Its outcome depends on steps whose tops weren't found. WCl4 leaves as fast as its vapour pressure in the model allows at 125 °C in rev-vdW-DF2; 75 °C in r²SCAN+rVV10; 150 °C in optB88-vdW. That rate is an upper bound, and the pressure can be several powers of ten off, so any etching, onset or end of growth there is unsure. Up to 400 °C the film is etched as WCl4 in only some functionals (375 to 400 °C in RPBE), so that may be their error. Whether rev-vdW-DF2 has a window rests on which adsorbates are assumed to crowd each other.", "rev-vdW-DF2": {"outcomes": {"50 to 100 °C": "no growth of W", "125 °C": "no growth of W, with solid WC favoured", "150 to 275 °C": "no growth of W", "300 to 350 °C": "no growth of W, with solid WC favoured", "375 to 425 °C": "self-limited growth, with solid WC favoured", "450 to 650 °C": "no growth of W, with solid WC favoured"}, "°C": [100, 150, 200, 250, 300, 350, 400], "W in a cycle": [0, 0, 0, 0, 0, 0.1, 0.33], "W from the precursor alone": [0, 0, 0, 0, 0, 0, 0], "still_changing_in_the_last_cycle": "400 to 450 °C", "at_350_°C_where_the_cycles_give_no_growth": {"left_on_each_nm2": {"Cl*": 3.9, "I*": 3.6, "C2*": 3.5, "C*": 0.084}, "most_limiting_step": "Cl* + H* → HCl*, in the dose and purge of H2. Its barrier on the bare face is 2.38 eV. Made ten times faster both ways, it raises the growth a few cycles later from 0.1 to 0.41, the most of 7 tried that pile up no residue. Over the last 20 of 200 more cycles the mean growth is 0.36 with that haste, and 0.099 without."}}, "r²SCAN+rVV10": {"outcomes": {"50 to 100 °C": "no growth of W", "125 °C": "no growth of W, with solid WCl4 favoured", "150 °C": "no growth of W, with solid WCl3 favoured", "175 °C": "no growth of W, with solid WCl2 favoured", "200 to 275 °C": "no growth of W", "300 to 400 °C": "no growth of W, with solid WC favoured", "425 to 450 °C": "self-limited growth, with solid WC favoured", "475 to 650 °C": "no growth of W, with solid WC favoured"}, "°C": [100, 150, 200, 250, 300, 350, 400], "W in a cycle": [0, 0, 0, 0, 0, 0, 0.12], "W from the precursor alone": [0, 0, 0, 0, 0, 0, 0], "still_changing_in_the_last_cycle": "450 to 500 °C", "earlier_cycles_that_did_grow_where_the_last_doesn't,_if_ten_or_more": {"400 °C": 21}, "at_400_°C_where_the_cycles_give_no_growth": {"left_on_each_nm2": {"Cl*": 4.1, "I*": 3.6, "C2*": 3.5}, "most_limiting_step": "Cl* + H* → HCl*, in the dose and purge of H2. Its barrier on the bare face is 2.66 eV. Made ten times faster both ways, it raises the growth a few cycles later from 0.12 to 0.41, the most of 7 tried that pile up no residue. Over the last 20 of 200 more cycles the mean growth is 0.39 with that haste, and 0.11 without."}}, "optB88-vdW": {"outcomes": {"50 to 100 °C": "no growth of W", "125 to 175 °C": "no growth of W, with solid C favoured", "200 to 300 °C": "no growth of W", "325 to 350 °C": "no growth of W, with solid WC favoured", "375 to 425 °C": "self-limited growth, with solid WC favoured", "450 to 650 °C": "no growth of W, with solid WC favoured"}, "°C": [100, 150, 200, 250, 300, 350, 400], "W in a cycle": [0, 0, 0, 0, 0, 0.098, 0.43], "W from the precursor alone": [0.0057, 0.015, 0, 0, 0, 0, 0], "still_changing_in_the_last_cycle": "425 to 450 °C", "at_350_°C_where_the_cycles_give_no_growth": {"left_on_each_nm2": {"Cl*": 3.8, "I*": 3.5, "C2*": 3.5, "C*": 0.12}, "most_limiting_step": "Cl* + H* → HCl*, in the dose and purge of H2. Its barrier on the bare face is 2.33 eV. Made ten times faster both ways, it raises the growth a few cycles later from 0.098 to 0.38, the most of 7 tried that pile up no residue. Over the last 20 of 200 more cycles the mean growth is 0.37 with that haste, and 0.095 without."}}, "RPBE": {"outcomes": {"50 to 350 °C": "no growth of W", "375 to 650 °C": "etching, with solid WC favoured"}, "°C": [100, 150, 200, 250, 300, 350, 400], "W in a cycle": [0, 0, 0, 0, 0.037, 0.15, -0.2], "W from the precursor alone": [0, 0, 0, 0, 0, -0.014, -0.4], "still_changing_in_the_last_cycle": "375 to 425 °C", "earlier_cycles_that_did_grow_where_the_last_doesn't,_if_ten_or_more": {"350 °C": 85}, "at_350_°C_where_the_cycles_give_no_growth": {"left_on_each_nm2": {"I*": 2.0, "C2*": 2.0, "Cl*": 1.7, "C*": 0.058}, "most_limiting_step": "None was confirmed. Making WCl* → W* + Cl* ten times faster both ways raises the growth a few cycles later from 0.14 to 0.32, the most of 9 tried that pile up no residue, but that gain fades. Over the last 20 of 200 more cycles the mean growth is -0.083 with that haste, and 0.12 without. No other step was followed so long."}}, "rev-vdW-DF2, if every adsorbate crowds every other": {"50 to 125 °C": "no growth of W", "150 to 175 °C": "no growth of W, with solid WCl4 favoured", "200 °C": "no growth of W, with solid WCl3 favoured", "225 to 375 °C": "no growth of W", "400 to 475 °C": "self-limited growth", "500 to 550 °C": "self-limited growth, with solid WC favoured", "575 to 650 °C": "no growth of W, with solid WC favoured"}, "rev-vdW-DF2, if a metal atom can join or leave the film with one halogen, as at a kink": {"50 to 100 °C": "no growth of W", "125 °C": "no growth of W, with solid WC favoured", "150 to 275 °C": "no growth of W", "300 to 325 °C": "no growth of W, with solid WC favoured", "350 to 400 °C": "self-limited growth, with solid WC favoured", "425 to 650 °C": "no growth of W, with solid WC favoured"}}, "one_simulated_cycle": {"about": "Cycle 100 of rev-vdW-DF2's simulation at 400 °C, on each nm². Only the largest amounts are given.", "doses": [{"dose": "WCl5", "gases_given_off_less_taken_up": {"WCl5(g)": -1.4, "WCl4(g)": 1.1, "Cl2(g)": 0.39}, "left_after_its_purge": {"C2*": 5.3, "I*": 5.1, "Cl*": 2.6}}, {"dose": "CH3CH2I", "gases_given_off_less_taken_up": {"HCl(g)": 0.019, "H2(g)": 0.015, "CH3CH2I(g)": -0.01}, "left_after_its_purge": {"C2*": 5.3, "I*": 5.1, "Cl*": 2.6}}, {"dose": "H2", "gases_given_off_less_taken_up": {"H2(g)": -0.96}, "left_after_its_purge": {"C2*": 5.2, "I*": 5.1, "Cl*": 0.7, "C*": 0.15}}], "atoms_still_piling_up_in_each_cycle": {"C": 0.019, "I": 0.0065}}, "simulated_window_up_to_400_°C": {"rev-vdW-DF2": "none", "r²SCAN+rVV10": "none", "optB88-vdW": "none", "RPBE": "none", "agreement": "No functional has one.", "rev-vdW-DF2, if every adsorbate crowds every other": "400 °C", "rev-vdW-DF2, if the steps whose tops weren't found have no barrier": "100 °C", "rev-vdW-DF2, if a metal atom can join or leave the film with one halogen, as at a kink": "none", "self-limited growth, without the window's other conditions": {"rev-vdW-DF2": "375 to 400 °C", "r²SCAN+rVV10": "none", "optB88-vdW": "375 to 400 °C", "RPBE": "none"}}}